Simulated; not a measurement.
{"formula": "Cu3TaSe4", "space_group": "P-43m", "property": "electric field gradients and quadrupole couplings", "method": {"name": "r²SCAN", "program": "dft", "known_error": "In our tests on 74 crystals, 83 quadrupole couplings of various elements lay typically 10% from the measured ones, and within 25% four times in five, though small ones can be far off."}, "notes": ["The gradients are for atoms at rest. Vzz is the tensor's principal value of largest size. A coupling is the size of eQVzz/h, for the isotope's tabulated quadrupole moment Q (Stone, IAEA, INDC(NDS)-0833, 2021).", "Spin–orbit coupling is left out, which can move the gradients at and beside Ta. In our tests it moved some heavy elements' by next to nothing, and Bi's in Bi₂Se₃ by over half.", "The remaining notes are on the crystal's structure and ground state.", "r²SCAN puts Cu's and Ag's filled d levels too high, so such a compound's gap is typically 0.6 to 1.1 eV too narrow, and can close."], "structure": {"cell": {"a": 5.668}, "sites": [["Cu", "3c", 0, 0.5, 0.5], ["Ta", "1b", 0.5, 0.5, 0.5], ["Se", "4e", 0.2512, 0.2512, 0.2512]], "relaxed_in": "r²SCAN", "starting_structure": "a calculated one from the Materials Project"}, "values": {"sites": {"Cu": {"Vzz_1e21_V_per_m2": -1.47, "asymmetry": 0.0, "Vzz_axis": "along ⟨100⟩", "isotope": "63Cu", "quadrupole_coupling_size_MHz": 7.84, "highest_NQR_line_MHz": 3.92}, "Ta": {"Vzz_1e21_V_per_m2": 0.0}, "Se": {"Vzz_1e21_V_per_m2": -7.64, "asymmetry": 0.0}}}, "ground_state": {"method": "r²SCAN", "program": "dft", "energy_above_hull_meV_per_atom": 0, "magnetic_order": "none"}, "notes_on_the_results": {"notes": ["By Löwdin's projections, Cu's d orbitals hold 9.76 electrons, and dxy + dx²−y² − (dxz + dyz)/2 − dz² is +0.03, with z along the axis of Vzz. These counts move charge from anions to cations, so they compare only between sites with like neighbours, and to about 0.03 electron. A positive imbalance makes Vzz more positive, but uneven p orbitals, which aren't counted, often outweigh it."]}, "run_times": {"this_property": ["r²SCAN single point with electric field gradients (8 atoms, 256 k-points): 12 s on 4 vCPUs (AMD EPYC).", "r²SCAN single point (8 atoms, 256 k-points): 8 s on 4 vCPUs (AMD EPYC).", "Together these used 80 vCPU-seconds."]}}